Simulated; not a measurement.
{"formula": "AlTi4N3", "space_group": "P6_3/mmc", "property": "relaxed structure and ground state", "method": {"name": "r²SCANh", "program": "dft", "in_general": "The crystal is relaxed with density functional theory in a plane-wave PAW code, using r²SCANh, a hybrid of r²SCAN with a tenth of exact exchange, with spin. DFT starts from a learned potential's guess (PET-MAD or PET-OMat) where that lies near the starting structure, and from the starting structure too where the guess goes far. A few collinear magnetic orders are tried wherever a moment survives, and the relaxation keeps the starting symmetry unless such an order lowers it. All this is at 0 K, for perfectly ordered crystals, without zero-point energy, spin–orbit coupling, a Hubbard U or long-range dispersion forces. Here r²SCAN relaxes each crystal first and searches its magnetic orders. r²SCANh then relaxes it again on a coarser k-mesh, and its energy is corrected to the usual mesh by the change that r²SCAN shows between the two. That leaves an error of about 2 meV per atom in an insulator, and up to 20 in a metal. Where both functionals give a crystal no moments and a gap of over 0.15 eV, and r²SCAN shows that the coarser mesh displaces its structure, that is corrected in the same way."}, "notes": ["r²SCANh began from r²SCAN's result, and ran on a coarser k-mesh. Its energy is corrected to the usual mesh by the change that r²SCAN shows between the two, which in a metal leaves it uncertain by 5 to 20 meV per atom."], "structure": {"cell": {"a": 2.971, "c": 23.334}, "sites": [["Al", "2c", "1/3", "2/3", 0.25], ["Ti", "4e", 0, 0, 0.1544], ["Ti", "4f", "1/3", "2/3", 0.0539], ["N", "2a", 0, 0, 0], ["N", "4f", "1/3", "2/3", 0.6051]], "relaxed_in": "r²SCANh", "starting_structure": "a measured one from the Crystallography Open Database", "before_relaxation": {"space_group": "P6_3/mmc", "cell": {"a": 2.991, "c": 23.396}, "sites": [["Al", "2c", "1/3", "2/3", 0.25], ["Ti", "4e", 0, 0, 0.1547], ["Ti", "4f", "1/3", "2/3", 0.0542], ["N", "2a", 0, 0, 0], ["N", "4f", "1/3", "2/3", 0.605]]}}, "values": {"volume_Å3_per_atom": 11.15, "density_g_per_cm3": 4.85, "formation_energy_eV_per_atom": -1.644, "band_gap_eV": 0.0, "magnetic_order": "none"}, "measured": ["Measured at an unlisted temperature: a = 2.991 Å and c = 23.396 Å (Rawn et al., Materials Research Bulletin 35, 1785, 2000; COD 1526338). The relaxed volume is 1.6% smaller. In the measured cell, the relaxed fractional coordinates put every atom within 0.01 Å of its measured place."], "notes_on_the_results": {"notes": ["Relaxed AlTi₄N₃: space group P6_3/mmc, 16 atoms in the primitive cell, 11.15 Å³ per atom, 4.85 g/cm³", "Neighbours: Al has 6 Ti at 2.81 Å and 6 Al at 2.97 Å [anticuboctahedron]. Ti1 has 3 N at 2.07 Å, 3 Al at 2.81 Å and 9 Ti (3 at 2.91 and 6 at 2.97 Å). Ti2 has 6 N (3 at 2.09 and 3 at 2.13 Å) and 12 Ti (3 at 2.91, 6 at 2.97 and 3 at 3.04 Å) [TiN₆ octahedron]. N1 has 6 Ti at 2.13 Å. N2 has 6 Ti (3 at 2.07 and 3 at 2.09 Å).", "Formation energy: −1.644 eV per atom, from fcc Al (space group Fm-3m), ω-Ti (space group P6/mmm, ferrimagnetic in the lowest state that our search found in r²SCANh, unlike the real metal; r²SCANh puts this form 41 meV per atom lower than hcp Ti) and N₂ molecules.", "Magnetism: no moments. No lower state with moments came from a search in r²SCAN, or from a start with high spins in r²SCANh.", "r²SCAN had relaxed the crystal to 11.25 Å³ per atom.", "Band gap (r²SCANh): none, so it is a metal."]}, "run_times": {"this_calculation": ["r²SCAN single point, 5 runs (16 atoms): from 6 s (162 k-points) to 38 s (288 k-points, spin-polarised, light settings) on 4 vCPUs (AMD EPYC), summing to 97 s.", "r²SCAN single point, 2 runs (16 atoms, 867 k-points): 5 to 6 s each on 16 vCPUs (AMD EPYC).", "r²SCAN relaxation (16 atoms, 294 k-points, 6 steps): 21 s on 16 vCPUs (AMD EPYC).", "r²SCANh single point, 4 runs (16 atoms, 162 k-points): from 69 s to 5.2 min (spin-polarised) on 16 vCPUs, summing to 12 min.", "PBEsol+U single point (16 atoms, 25 k-points, spin-polarised): 11 s on 4 vCPUs (AMD EPYC).", "r²SCANh relaxation (16 atoms, 162 k-points, 5 steps): 4.6 min on 16 vCPUs (AMD EPYC).", "Together these used 4.6 vCPU-hours."]}}